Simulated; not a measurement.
{"formula": "La4Mg3Zn", "space_group": "P4/mmm", "property": "relaxed structure and formation energy", "method": {"name": "r²SCAN", "program": "dft", "known_error": "On alloys and other crystals with few anions or none in our tests, it missed measured formation enthalpies by 0.05 eV per atom and volumes by 1.5% on average. Its competing phases and elements may have used any of our builds. Put on one zero, their energies agreed within 0.13 meV per atom in nine of ten, but about one magnetic run in fifty ended in another state."}, "notes": ["A learned potential took the relaxation's first steps, and DFT finished it. No distortion of lower symmetry was looked for, except any that an order of spins or orbitals brings, so the crystal may be unstable against one.", "The hull is built from a list of measured and predicted phases of these elements, in the same method. Most of those were relaxed by a learned potential and then loosely by DFT, which in a few left the potential's cell as it was.", "The states at the Fermi level are averaged over about 0.1 eV.", "A label such as La1 counts that element's sites, in the structure's order.", "The formation energy is relative to double hcp La, hcp Mg and hcp Zn.", "Our list of phases has no other structure of this formula, so none was compared."], "structure": {"cell": {"a": 3.892, "c": 15.907}, "sites": [["La", "2g", 0, 0, 0.1278], ["La", "2g", 0, 0, 0.3919], ["Mg", "1c", 0.5, 0.5, 0], ["Mg", "2h", 0.5, 0.5, 0.2569], ["Zn", "1d", 0.5, 0.5, 0.5]], "relaxed_in": "r²SCAN", "before_relaxation": {"source": "a calculated one from the Alexandria database", "space_group": "P4/mmm", "cell": {"a": 3.896, "c": 15.789}, "sites": [["La", "2g", 0, 0, 0.1279], ["La", "2g", 0, 0, 0.3902], ["Mg", "1c", 0.5, 0.5, 0], ["Mg", "2h", 0.5, 0.5, 0.2562], ["Zn", "1d", 0.5, 0.5, 0.5]]}}, "values": {"formation_energy_eV_per_atom": -0.175, "energy_above_hull_meV_per_atom": 4, "cohesive_energy_eV_per_atom": 2.97, "band_gap_eV": 0.0, "states_at_fermi_level_per_eV_per_atom": 1.0, "unenhanced_sommerfeld_coefficient_mJ_per_K2_per_mol_of_atoms": 2.36, "density_g_per_cm3": 4.78, "volume_Å3_per_atom": 30.12, "magnetic_order": "none", "dimensions_of_bonding": 3, "is_polar": false, "nearest_neighbours_Å": {"La–Zn": 3.25, "La–Mg": 3.42}, "neighbours": {"La1": "8 Mg (4 at 3.42 and 4 at 3.43 Å) and 4 La at 3.89 Å", "La2": "4 Zn at 3.25 Å, 5 La (1 at 3.44 and 4 at 3.89 Å) and 4 Mg at 3.49 Å", "Mg1": "8 La at 3.42 Å", "Mg2": "8 La (4 at 3.43 and 4 at 3.49 Å)", "Zn": "8 La at 3.25 Å [cube]"}, "shortest_distances_of_other_pairs_Å": {"Mg–Zn": 3.87, "Mg–Mg": 3.89, "Zn–Zn": 3.89}, "lowest_mixture_of_other_formulas": [{"formula": "LaMg2", "space_group": "Fd-3m", "share_of_atoms": 0.375, "formation_energy_eV_per_atom": -0.15, "structure_is_from": "the Materials Project"}, {"formula": "La2Zn", "space_group": "I4/mmm", "share_of_atoms": 0.375, "formation_energy_eV_per_atom": -0.242, "structure_is_by_analogy": true}, {"formula": "LaMg", "space_group": "Pm-3m", "share_of_atoms": 0.25, "formation_energy_eV_per_atom": -0.125, "structure_is_from": "the Materials Project"}], "energy_above_that_mixture_meV_per_atom": 4}, "notes_on_the_results": {"notes": ["The relaxed crystal is itself among the listed phases, one from Alexandria.", "Weak moments appear on a coarse mesh of k-points, but the finest leaves only a net 0.16 μB in its cell of 8 atoms, which counts as a trace."]}, "run_times": {"relaxation_and_ground_state": ["The learned potential PET-MAD, first guess at the structure, which DFT may not use (8 atoms): 10 s on 4 vCPUs (AMD EPYC).", "r²SCAN single point, 12 runs (8 atoms): from 9 s (243 k-points, light settings) to 59 s (392 k-points, spin-polarised) on 4 vCPUs (AMD EPYC), summing to 5.4 min.", "r²SCAN single point, 6 runs (16 atoms, spin-polarised, light settings): from 9 s (100 k-points) to 21 s (128 k-points) on 16 vCPUs (AMD EPYC), summing to 83 s.", "r²SCAN relaxation (8 atoms, 196 k-points, spin-polarised, 5 steps): 30 s on 16 vCPUs (AMD EPYC).", "r²SCAN single point with band energies (8 atoms, 196 k-points, bands at 111 k-points): 9 s on 16 vCPUs (AMD EPYC).", "Together these used 55 vCPU-minutes."]}}